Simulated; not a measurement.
{"series": "GaN with n Mg on cation sites and n Si on cation sites, in a cell of 48 formula units, as a film at 0% strain", "what_changes": "the number n", "about": "These values are gathered from the members' own records, and the series may have further members that aren't given here. A pair of members is compared in the methods that have both. The methods disagree on it if two put it in opposite orders, each by more than any stated margin, and it's otherwise too close to tell if one is within that margin. Signs are counted likewise. A percentage is null where the mean size is within the margin. Agreement between methods doesn't show that they're right.", "quantities": [{"quantity": "the wurtzite phase's gap, in eV", "methods_and_checks": ["DFT, from structures that the learned potential PET-MAD proposed. Each semilocal functional has its own relaxations, and any other method is a single point on those of r²SCAN+rVV10. A film is a bulk cell, strained from its own composition's stress-free wurtzite phase. The gap counts a defect's level. The nearest checks against measurements follow. The HSE06 gap, against AlScN, AlBN, AlYN and ZnMgO films: 12% off on 13 values (mark 10%); the changes are 39% off; 7 of 8 go the right way. This missed our marks."], "members": [{"member": "n = 0 (Ga48N48)", "r²SCAN+rVV10": 2.37, "r²SCAN": 2.36, "PBEsol": 1.89, "LDA": 2.13, "HSE06": 3.26, "G₀W₀@r²SCAN": 3.6}, {"member": "n = 4 (Ga40Mg4Si4N48)", "r²SCAN+rVV10": 2.25, "r²SCAN": 2.25, "PBEsol": 1.76, "LDA": 1.99, "HSE06": 3.15}, {"member": "n = 8 (Ga32Mg8Si8N48)", "r²SCAN+rVV10": 2.13, "r²SCAN": 2.13, "PBEsol": 1.62, "LDA": 1.84, "HSE06": 3.03}], "agreement": {"margin": 0.03, "all methods": {"on_each_member's_sign": {"agree": 3, "disagree": 0}, "on_each_pair's_order": {"agree": 3, "disagree": 0}}, "r²SCAN against r²SCAN+rVV10": {"on_each_member's_sign": {"agree": 3, "disagree": 0}, "on_each_pair's_order": {"agree": 3, "disagree": 0}, "mean_difference": -0.00333, "mean_absolute_difference_as_percent_of_the_mean_size": 0.1, "mean_absolute_difference_in_changes_between_members_as_percent_of_their_mean_size": 4.2}, "PBEsol against r²SCAN+rVV10": {"on_each_member's_sign": {"agree": 3, "disagree": 0}, "on_each_pair's_order": {"agree": 3, "disagree": 0}, "mean_difference": -0.493, "mean_absolute_difference_as_percent_of_the_mean_size": 21.9, "mean_absolute_difference_in_changes_between_members_as_percent_of_their_mean_size": 12.5}, "LDA against r²SCAN+rVV10": {"on_each_member's_sign": {"agree": 3, "disagree": 0}, "on_each_pair's_order": {"agree": 3, "disagree": 0}, "mean_difference": -0.263, "mean_absolute_difference_as_percent_of_the_mean_size": 11.7, "mean_absolute_difference_in_changes_between_members_as_percent_of_their_mean_size": 20.8}, "HSE06 against r²SCAN+rVV10": {"on_each_member's_sign": {"agree": 3, "disagree": 0}, "on_each_pair's_order": {"agree": 3, "disagree": 0}, "mean_difference": 0.897, "mean_absolute_difference_as_percent_of_the_mean_size": 39.9, "mean_absolute_difference_in_changes_between_members_as_percent_of_their_mean_size": 4.2}}}, {"quantity": "the barrier to uniform reversal by the layered hexagonal structure, in meV per formula unit", "methods_and_checks": ["DFT, from structures that the learned potential PET-MAD proposed. Each semilocal functional has its own relaxations, and any other method is a single point on those of r²SCAN+rVV10. A film is a bulk cell, strained from its own composition's stress-free wurtzite phase. A barrier is its top over the starting state, so it leaves out the larger climb from any lower structure on the way. Barriers have no measured values. The nearest checks against measurements follow, for r²SCAN+rVV10. The steepest slope of a uniform reversal's energy against its polarisation, in stress-free cells, against alloy films' coercive fields: 4.0 times as large on 9 values (mark 50%). This missed our marks. In clamped AlScN it's 6 times. Films switch by nuclei and moving walls. That slope's relative changes, against those of coercive fields: the changes are 39% off; 12 of 14 go the right way. This met our marks."], "members": [{"member": "n = 0 (Ga48N48)", "r²SCAN+rVV10": 586.3, "r²SCAN": 577.3, "PBEsol": 559.0, "LDA": 587.4, "HSE06": 584.1, "RPA@r²SCAN": 597.7}, {"member": "n = 4 (Ga40Mg4Si4N48)", "r²SCAN+rVV10": 543.8, "r²SCAN": 538.9, "PBEsol": 515.7, "LDA": 537.8, "HSE06": 547.6}, {"member": "n = 8 (Ga32Mg8Si8N48)", "r²SCAN+rVV10": 526.7, "r²SCAN": 522.7, "PBEsol": 498.3, "LDA": 517.3, "HSE06": 530.8}], "agreement": {"margin": 2.0, "all methods": {"on_each_member's_sign": {"agree": 3, "disagree": 0}, "on_each_pair's_order": {"agree": 3, "disagree": 0}}, "r²SCAN against r²SCAN+rVV10": {"on_each_member's_sign": {"agree": 3, "disagree": 0}, "on_each_pair's_order": {"agree": 3, "disagree": 0}, "mean_difference": -5.97, "mean_absolute_difference_as_percent_of_the_mean_size": 1.1, "mean_absolute_difference_in_changes_between_members_as_percent_of_their_mean_size": 8.4}, "PBEsol against r²SCAN+rVV10": {"on_each_member's_sign": {"agree": 3, "disagree": 0}, "on_each_pair's_order": {"agree": 3, "disagree": 0}, "mean_difference": -27.9, "mean_absolute_difference_as_percent_of_the_mean_size": 5.1, "mean_absolute_difference_in_changes_between_members_as_percent_of_their_mean_size": 1.8}, "LDA against r²SCAN+rVV10": {"on_each_member's_sign": {"agree": 3, "disagree": 0}, "on_each_pair's_order": {"agree": 3, "disagree": 0}, "mean_difference": -4.77, "mean_absolute_difference_as_percent_of_the_mean_size": 1.0, "mean_absolute_difference_in_changes_between_members_as_percent_of_their_mean_size": 17.6}, "HSE06 against r²SCAN+rVV10": {"on_each_member's_sign": {"agree": 3, "disagree": 0}, "on_each_pair's_order": {"agree": 3, "disagree": 0}, "mean_difference": 1.9, "mean_absolute_difference_as_percent_of_the_mean_size": 0.6, "mean_absolute_difference_in_changes_between_members_as_percent_of_their_mean_size": 10.6}}}, {"quantity": "the barrier on the lowest free path found, in meV per formula unit", "methods_and_checks": ["DFT, from structures that the learned potential PET-MAD proposed. Each semilocal functional has its own relaxations, and any other method is a single point on those of r²SCAN+rVV10. A film is a bulk cell, strained from its own composition's stress-free wurtzite phase. A barrier is its top over the starting state, so it leaves out the larger climb from any lower structure on the way. On a free path the rows of atoms needn't reverse in step, so its barrier depends on the cell's size. The main method is r²SCAN+rVV10. The other methods have only the saddle that is highest in the main one. Barriers have no measured values. The nearest checks against measurements follow, for r²SCAN+rVV10. The steepest slope of a uniform reversal's energy against its polarisation, in stress-free cells, against alloy films' coercive fields: 4.0 times as large on 9 values (mark 50%). This missed our marks. In clamped AlScN it's 6 times. Films switch by nuclei and moving walls. That slope's relative changes, against those of coercive fields: the changes are 39% off; 12 of 14 go the right way. This met our marks."], "members": [{"member": "n = 0 (Ga48N48)", "r²SCAN+rVV10": 128.0, "r²SCAN": 121.4, "PBEsol": 120.1, "LDA": 128.4, "HSE06": 119.5}, {"member": "n = 4 (Ga40Mg4Si4N48)", "r²SCAN+rVV10": 107.5, "r²SCAN": 101.8, "PBEsol": 101.1, "LDA": 107.8, "HSE06": 99.5}, {"member": "n = 8 (Ga32Mg8Si8N48)", "r²SCAN+rVV10": 101.2, "r²SCAN": 95.9, "PBEsol": 93.9, "LDA": 99.9, "HSE06": 93.8}], "agreement": {"margin": 2.0, "all methods": {"on_each_member's_sign": {"agree": 3, "disagree": 0}, "on_each_pair's_order": {"agree": 3, "disagree": 0}}, "r²SCAN against r²SCAN+rVV10": {"on_each_member's_sign": {"agree": 3, "disagree": 0}, "on_each_pair's_order": {"agree": 3, "disagree": 0}, "mean_difference": -5.87, "mean_absolute_difference_as_percent_of_the_mean_size": 5.2, "mean_absolute_difference_in_changes_between_members_as_percent_of_their_mean_size": 4.9}, "PBEsol against r²SCAN+rVV10": {"on_each_member's_sign": {"agree": 3, "disagree": 0}, "on_each_pair's_order": {"agree": 3, "disagree": 0}, "mean_difference": -7.2, "mean_absolute_difference_as_percent_of_the_mean_size": 6.4, "mean_absolute_difference_in_changes_between_members_as_percent_of_their_mean_size": 5.6}, "LDA against r²SCAN+rVV10": {"on_each_member's_sign": {"agree": 3, "disagree": 0}, "on_each_pair's_order": {"agree": 3, "disagree": 0}, "mean_difference": -0.2, "mean_absolute_difference_as_percent_of_the_mean_size": 0.6, "mean_absolute_difference_in_changes_between_members_as_percent_of_their_mean_size": 6.3}, "HSE06 against r²SCAN+rVV10": {"on_each_member's_sign": {"agree": 3, "disagree": 0}, "on_each_pair's_order": {"agree": 3, "disagree": 0}, "mean_difference": -7.97, "mean_absolute_difference_as_percent_of_the_mean_size": 7.1, "mean_absolute_difference_in_changes_between_members_as_percent_of_their_mean_size": 4.1}}}, {"quantity": "the polarisation that reverses by the layered hexagonal structure, in μC/cm²", "methods_and_checks": ["DFT, from structures that the learned potential PET-MAD proposed. Each semilocal functional has its own relaxations, and any other method is a single point on those of r²SCAN+rVV10. A film is a bulk cell, strained from its own composition's stress-free wurtzite phase. The nearest checks against measurements follow, for r²SCAN+rVV10. The polarisation, against the remanent one of AlScN, AlBN, AlYN, AlGdN, GaScN and ZnMgO films: 7% off on 15 values (mark 10%); the changes are 37% off; 6 of 6 go the right way. This met our marks."], "members": [{"member": "n = 0 (Ga48N48)", "r²SCAN+rVV10": 134.2, "r²SCAN": 133.6, "PBEsol": 133.6, "LDA": 136.6}, {"member": "n = 4 (Ga40Mg4Si4N48)", "r²SCAN+rVV10": 134.9, "r²SCAN": 134.3, "PBEsol": 134.5, "LDA": 137.2}, {"member": "n = 8 (Ga32Mg8Si8N48)", "r²SCAN+rVV10": 134.5, "r²SCAN": 133.9, "PBEsol": 134.0, "LDA": 136.7}], "agreement": {"margin": 0.3, "all methods": {"on_each_member's_sign": {"agree": 3, "disagree": 0}, "on_each_pair's_order": {"agree": 2, "disagree": 0, "too_close_to_tell": 1}}, "r²SCAN against r²SCAN+rVV10": {"on_each_member's_sign": {"agree": 3, "disagree": 0}, "on_each_pair's_order": {"agree": 2, "disagree": 0, "too_close_to_tell": 1}, "mean_difference": -0.6, "mean_absolute_difference_as_percent_of_the_mean_size": 0.4, "mean_absolute_difference_in_changes_between_members_as_percent_of_their_mean_size": 0.0}, "PBEsol against r²SCAN+rVV10": {"on_each_member's_sign": {"agree": 3, "disagree": 0}, "on_each_pair's_order": {"agree": 2, "disagree": 0, "too_close_to_tell": 1}, "mean_difference": -0.5, "mean_absolute_difference_as_percent_of_the_mean_size": 0.4, "mean_absolute_difference_in_changes_between_members_as_percent_of_their_mean_size": 28.6}, "LDA against r²SCAN+rVV10": {"on_each_member's_sign": {"agree": 3, "disagree": 0}, "on_each_pair's_order": {"agree": 2, "disagree": 0, "too_close_to_tell": 1}, "mean_difference": 2.3, "mean_absolute_difference_as_percent_of_the_mean_size": 1.7, "mean_absolute_difference_in_changes_between_members_as_percent_of_their_mean_size": 28.6}}}]}